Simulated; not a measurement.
{"material": "Pmmn Ag₃Sn(100) on Im-3m Mo(110)", "family": "joints between two conductors", "design": {"substrate": "Mo", "film": "Ag3Sn", "fit": 1}, "method": "One abrupt interface between two stoichiometric slabs in vacuum, at 0 K, with the film strained to the substrate. Indices are on the axes of each space group's standard setting. Each crystal was relaxed beforehand in r²SCAN+rVV10 in VASP. The learned potential PET-MAD ranked its faces and endings, and with D3 chose the arrangement, and but for magnetic metals and some other magnets set the film's thinning and inner displacements and each slab's far face, which DFT holds as they are. r²SCAN+rVV10 in our DFT code (PAW, 480 eV, dipole correction) relaxed up to 6 Å on each side of the interface, and the same atoms of each slab alone, for up to three pairs of endings. The values are those of the pair with the highest work of separation less the cost of its two cuts, which is the potential's less what the bare slabs gain in DFT.", "check_against_measurements": {"summary": "The works were compared with published values for 30 pairs. The 6 pairs of solid elements, whose values rest on estimated surface energies, were 0.27 J/m² off (root mean square), but the 24 of a metal on a carbide, nitride or boride, mostly measured as liquid drops and then raised by 28% (the median by which the solid metals' calculated surface energies exceed their liquids' measured surface tensions), were 1.3 J/m² too high on average, and their differences hardly beat predicting none (1.15 against 1.26 J/m²). The work functions of 41 faces, nearly all of elements, were 0.31 eV off, and 0.11 eV too low on average. Works between other compounds, and the distance, are unchecked. About a fifth of the library was added after this comparison: most of its magnets, ordered alloys and semimetals, every crystal of over 24 atoms, and those with Pr, Nd or a noble gas.", "properties": {"work of separation": {"bar": "missed, with an error in a change of 1.18 J/m², against a bar of 0.45 and 1.44 for predicting no change", "least_change_taken_as_resolved": "1.45 J/m²"}, "contact potential": {"bar": "missed, with an error in a change of 0.41 eV, against a bar of 0.30 and 0.82 for predicting no change", "least_change_taken_as_resolved": "0.45 eV"}}}, "warnings": ["Nothing tests how far the two crystals would react in time, or whether this interface could be grown. Other faces, endings or oxygen contents can give very different values."], "substrate": {"formula": "Mo", "space_group": "Im-3m", "lattice_lengths_A": [3.149, 3.149, 3.149], "face": "(110)", "cells_in_the_ending": 1, "outer_planes_before_relaxing": "Mo, Mo at 2.2 Å", "bare_work_function_eV": 4.68}, "film": {"formula": "Ag3Sn", "space_group": "Pmmn", "lattice_lengths_A": [4.764, 6.022, 5.165], "face": "(100)", "cells_in_the_ending": 1, "outer_planes_before_relaxing": "Ag₃Sn, Ag₃Sn at 2.4 Å", "on_the_relaxed_bare_face": "each element's outermost atom lies at a depth of 0.0 Å for Sn and 0.1 Å for Ag", "note": "The lattice lengths are the unstrained crystal's, and the bare levels the strained film's.", "bare_work_function_eV": 4.56}, "fit": "2 cells of Ag₃Sn(100) on 9 of Mo(110), with [001] along [1-13], in 63.1 Å² and 94 atoms; the film is strained by +2.7% and −1.3% in the plane and −0.5% along its normal", "values": {"work_of_separation_J_per_m2": 3.15, "shortest_distance_across_A": 2.82, "contact_potential_eV": -0.12}, "standard_errors": {}, "definitions": {"work_of_separation_J_per_m2": "The energy to part the interface into two relaxed slabs, with the film still strained.", "shortest_distance_across_A": "The shortest distance between an atom of the substrate and one of the film.", "contact_potential_eV": "The film's work function less the substrate's, on the bare faces that join."}, "search": ["the learned potential PET-MAD, with D3's dispersion, relaxed 32 placings, and has a work of separation of 3.31 J/m² for this one", "Ag₃Sn ends, before relaxing and in one cell of its face, in Ag₃Sn, Ag₃Sn at 2.4 Å"], "other_endings": [], "bonding": "shortest distance across 2.82 Å (Sn–Mo, the film's atom first); contacts within 1.17 times their covalent radii and 0.7 Å of both atoms' shortest: Sn–Mo 9.5 per nm² at 2.82–2.96 Å, Ag–Mo 31.7 per nm² at 2.85–3.44 Å", "structure": {"cell_A": [[0.909, 5.142, 0.0], [-11.817, 2.571, 0.0], [0.0, 0.0, 38.4]], "symbols": "Mo Mo Mo Mo Mo Mo Mo Mo Mo Mo Mo Mo Mo Mo Mo Mo Mo Mo Mo Mo Mo Mo Mo Mo Mo Mo Mo Mo Mo Mo Mo Mo Mo Mo Mo Mo Mo Mo Mo Mo Mo Mo Mo Mo Mo Mo Mo Mo Mo Mo Mo Mo Mo Mo Ag Ag Ag Sn Ag Ag Ag Sn Ag Ag Ag Sn Ag Ag Ag Sn Ag Ag Ag Sn Ag Ag Ag Sn Ag Ag Ag Sn Ag Ag Ag Sn Ag Ag Ag Sn Ag Ag Ag Sn", "substrate_atoms": 54, "positions_from_the_learned_potential_A": [[-8.18, 3.86, 7.69], [-9.09, 2.57, 9.82], [-8.18, 3.86, 12.04], [-9.09, 2.57, 14.26], [-8.17, 3.85, 16.49], [-9.06, 2.6, 18.67], [-9.09, 6.43, 7.69], [-10.0, 5.14, 9.82], [-9.09, 6.43, 12.04], [-10.0, 5.14, 14.27], [-9.1, 6.43, 16.51], [-9.99, 5.15, 18.63], [-5.45, 3.86, 7.69], [-6.36, 2.57, 9.82], [-5.45, 3.86, 12.04], [-6.36, 2.57, 14.25], [-5.45, 3.85, 16.47], [-6.33, 2.58, 18.67], [-6.36, 6.43, 7.69], [-7.27, 5.14, 9.82], [-6.36, 6.43, 12.04], [-7.27, 5.14, 14.26], [-6.37, 6.43, 16.48], [-7.23, 5.15, 18.63], [-2.73, 3.86, 7.69], [-3.64, 2.57, 9.82], [-2.73, 3.86, 12.04], [-3.64, 2.57, 14.25], [-2.73, 3.86, 16.47], [-3.64, 2.58, 18.65], [-4.55, 1.29, 7.69], [-4.54, 5.14, 9.82], [-4.54, 1.29, 12.04], [-4.54, 5.14, 14.25], [-4.55, 1.29, 16.48], [-4.54, 5.13, 18.64], [-10.91, 3.86, 7.69], [0.91, 5.14, 9.82], [-10.91, 3.86, 12.04], [-10.91, 7.71, 14.26], [-10.91, 3.86, 16.51], [0.88, 5.11, 18.66], [-0.0, 3.86, 7.69], [-0.91, 2.57, 9.82], [-0.0, 3.86, 12.04], [-0.91, 2.57, 14.26], [-0.01, 3.86, 16.49], [-0.94, 2.58, 18.63], [-1.82, 1.29, 7.69], [-1.82, 5.14, 9.82], [-1.82, 1.29, 12.04], [-1.82, 5.14, 14.25], [-1.82, 1.29, 16.48], [-1.85, 5.13, 18.65], [-4.62, 1.33, 30.45], [-2.64, 3.52, 30.45], [-5.65, 4.16, 30.43], [-7.57, 1.95, 30.71], [-6.92, 5.35, 28.11], [-2.91, 1.79, 28.13], [-5.96, 2.44, 28.12], [-3.96, 4.66, 28.11], [-4.61, 1.3, 25.74], [-2.68, 3.49, 25.74], [-5.62, 4.14, 25.74], [-7.57, 1.92, 25.74], [-6.92, 5.2, 23.37], [-2.96, 1.89, 23.34], [-5.94, 2.4, 23.35], [-3.98, 4.69, 23.39], [-4.58, 1.27, 21.02], [-2.6, 3.75, 21.01], [-5.52, 3.97, 21.01], [-6.66, 6.73, 20.99], [-10.53, 2.62, 30.45], [-8.55, 4.8, 30.45], [0.26, 2.87, 30.43], [-1.67, 0.67, 30.71], [-1.01, 4.06, 28.11], [-8.82, 3.08, 28.13], [-0.05, 1.15, 28.12], [-9.87, 5.95, 28.11], [-10.52, 2.59, 25.74], [-8.59, 4.78, 25.74], [0.29, 2.85, 25.74], [-1.66, 0.63, 25.74], [-1.0, 4.1, 23.37], [-8.86, 3.02, 23.4], [-0.05, 1.22, 23.37], [-9.84, 5.92, 23.38], [-10.52, 2.65, 21.13], [-8.5, 4.5, 21.04], [0.44, 3.08, 21.06], [-1.61, 1.02, 20.96]], "relaxed_positions_A": [[-8.18, 3.86, 7.69], [-9.09, 2.57, 9.82], [-8.18, 3.86, 12.04], [-9.09, 2.58, 14.27], [-8.18, 3.85, 16.5], [-9.08, 2.6, 18.69], [-9.09, 6.43, 7.69], [-10.0, 5.14, 9.82], [-9.09, 6.43, 12.04], [-10.0, 5.14, 14.27], [-9.09, 6.42, 16.51], [-10.0, 5.15, 18.67], [-5.45, 3.86, 7.69], [-6.36, 2.57, 9.82], [-5.45, 3.86, 12.04], [-6.37, 2.57, 14.26], [-5.45, 3.85, 16.46], [-6.3, 2.56, 18.65], [-6.36, 6.43, 7.69], [-7.27, 5.14, 9.82], [-6.36, 6.43, 12.04], [-7.28, 5.15, 14.27], [-6.36, 6.42, 16.48], [-7.25, 5.13, 18.66], [-2.73, 3.86, 7.69], [-3.64, 2.57, 9.82], [-2.73, 3.86, 12.04], [-3.63, 2.57, 14.26], [-2.73, 3.86, 16.46], [-3.63, 2.58, 18.64], [-4.55, 1.29, 7.69], [-4.54, 5.14, 9.82], [-4.54, 1.29, 12.04], [-4.55, 5.14, 14.26], [-4.54, 1.28, 16.46], [-4.54, 5.12, 18.64], [-10.91, 3.86, 7.69], [0.91, 5.14, 9.82], [-10.91, 3.86, 12.04], [-10.9, 7.71, 14.27], [-10.9, 3.86, 16.51], [0.89, 5.12, 18.69], [-0.0, 3.86, 7.69], [-0.91, 2.57, 9.82], [0.0, 3.86, 12.04], [-0.9, 2.57, 14.26], [-0.0, 3.87, 16.49], [-0.92, 2.59, 18.65], [-1.82, 1.29, 7.69], [-1.82, 5.14, 9.82], [-1.82, 1.29, 12.04], [-1.82, 5.14, 14.26], [-1.82, 1.29, 16.48], [-1.87, 5.15, 18.65], [-4.59, 1.33, 30.56], [-2.6, 3.51, 30.56], [-5.61, 4.16, 30.55], [-7.54, 1.95, 30.82], [-6.88, 5.35, 28.23], [-2.88, 1.79, 28.24], [-5.92, 2.44, 28.23], [-3.93, 4.66, 28.23], [-4.57, 1.3, 25.85], [-2.64, 3.49, 25.85], [-5.59, 4.14, 25.85], [-7.54, 1.92, 25.85], [-6.9, 5.23, 23.46], [-2.94, 1.86, 23.42], [-5.91, 2.4, 23.45], [-3.97, 4.66, 23.48], [-4.56, 1.3, 21.03], [-2.63, 3.69, 21.07], [-5.6, 4.03, 21.07], [-6.63, 6.8, 21.02], [-10.5, 2.61, 30.56], [-8.51, 4.8, 30.56], [0.29, 2.87, 30.55], [-1.63, 0.67, 30.82], [-0.97, 4.06, 28.23], [-8.79, 3.08, 28.24], [-0.02, 1.15, 28.23], [-9.84, 5.95, 28.23], [-10.48, 2.58, 25.85], [-8.55, 4.78, 25.85], [0.32, 2.85, 25.85], [-1.63, 0.63, 25.85], [-1.0, 4.09, 23.48], [-8.81, 3.02, 23.49], [-0.03, 1.22, 23.47], [-9.84, 5.92, 23.51], [-10.48, 2.58, 21.19], [-8.59, 4.62, 21.13], [0.39, 3.07, 21.14], [-1.57, 0.94, 21.01]], "largest_force_eV_per_A": 0.022}, "run_times": ["structure search with the learned potential PET-MAD and D3 (94 atoms): 109 s on 16 vCPUs (AMD EPYC).", "r²SCAN+rVV10 relaxation of a slab in our DFT code, 3 runs (40 to 94 atoms): 30 to 751 s each on 16 vCPUs (AMD EPYC, Intel Xeon).", "r²SCAN+rVV10 single point of a slab in our DFT code, 3 runs (40 to 94 atoms): 25 to 527 s each on 16 vCPUs (AMD EPYC, Intel Xeon)."]}